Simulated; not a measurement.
{"formula": "MgGa2SnAs4", "space_group": "I-42m", "property": "band gap", "method": {"name": "HSE06, without phonons or spin–orbit coupling, but for the values that name the coupling", "program": "dft", "known_error": "In our tests on 150 semiconductors to which it gave 1 to 4 eV, HSE06 missed the measured gap by 0.3 eV on average, and was up to about 1 eV too narrow in ionic ones."}, "notes": ["The change that spin–orbit coupling makes to the gap is from HSE06 made self-consistent with it.", "In our tests on 16 gaps under 4 eV, HSE06 with the coupling was 0.2 eV narrower than measured on average, and it can be 1 eV narrower in an ionic crystal."], "values": {"band_gap_eV": 1.17, "gap_type": "direct", "valence_top_at": "Γ", "conduction_bottom_at": "Γ", "least_direct_gap_eV": 1.17, "band_gap_with_spin_orbit_eV": 1.05, "least_direct_gap_with_spin_orbit_eV": 1.05}, "structure": {"cell": {"a": 5.821, "c": 11.728}, "sites": [["Mg", "2a", 0, 0, 0], ["Ga", "4d", 0, 0.5, 0.25], ["Sn", "2b", 0, 0, 0.5], ["As", "8i", 0.2471, 0.2471, 0.1334]], "relaxed_in": "r²SCAN+rVV10", "starting_structure": "a calculated one from the Alexandria database"}, "ground_state": {"method": "r²SCAN+rVV10", "program": "dft", "energy_above_hull_meV_per_atom": 24, "band_gap_eV": 0.82, "band_gap_with_spin_orbit_eV": 0.72, "magnetic_order": "none"}, "run_times": {"this_property": ["HSE06 single point with band energies (8 atoms, 75 k-points, bands at 1 k-point): 48 s on 16 vCPUs (Intel Xeon).", "HSE06 single point (8 atoms, 16 k-points): 7 s on 16 vCPUs (AMD EPYC).", "HSE06+SOC single point (8 atoms, 16 k-points): 88 s on 16 vCPUs (AMD EPYC).", "Together these used 38 vCPU-minutes."]}}